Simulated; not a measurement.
{"formula": "Cd2UF8", "space_group": "I-42m", "property": "magnetic ground state among collinear orders", "method": {"name": "r²SCAN+U (U = 1 eV on uranium)", "program": "dft", "known_error": "On oxides and halides of Ce and uranium we have tested it on only two measured magnets, which are too few to give its error."}, "notes": ["The moments are spins alone, and a site's is that within a sphere whose radius is about 0.4 of its atom's shortest bond.", "The values with spin–orbit coupling rest on a further run, with no atom moved and the spins started along c. All the others leave it out. A small change in an actinide's spin doesn't show that the coupling matters little.", "The moments on uranium are the spins alone, without the orbital moment, which opposes the spin and is usually as large or larger. The real moments on uranium, and their order, may be quite different, or they may vanish.", "In our tests on UO₂, CeO₂ and CeF₃, the gap in r²SCAN+U was about 1 to 3 eV too narrow (against the measured gaps in Chen and Kaltsoyannis, J. Phys. Chem. C 126, 11426, 2022; Lukens et al., Chemical Science, 2023; and Itoh et al., Journal of Luminescence, 2009).", "With spin–orbit coupling a gap in r²SCAN+U is usually too narrow, so it needn't be nearer the real one than the gap without."], "caution": "Some of these results are doubtful; see the notes after them.", "structure": {"cell": {"a": 5.287, "c": 11.604}, "sites": [["Cd", "4e", 0, 0, 0.3202], ["U", "2a", 0, 0, 0], ["F", "8i", 0.1896, 0.1896, 0.17], ["F", "8i", 0.2236, 0.2236, 0.44]], "relaxed_in": "r²SCAN+U (U = 1 eV on uranium)", "starting_structure": "a calculated one, made by putting other elements into a structure from the Materials Project or the Crystallography Open Database and relaxing it with the learned potential PET-OMat"}, "values": {"magnetic_order": "ferromagnetic", "kind_of_order_is_decided_in_this_method": false, "net_moment_μB_per_formula_unit": 2.0, "magnetisation_T": 0.14, "site_moments_μB": {"U": 1.65}, "with_spin_orbit": {"sizes_of_spin_moments_μB": {"U": 1.54}, "net_spin_moment_μB_per_formula_unit": 1.87}, "without_it_on_the_same_k_points": {"sizes_of_spin_moments_μB": {"U": 1.65}, "net_spin_moment_μB_per_formula_unit": 2.0}, "list_of_orders": [{"order": "parallel spins", "energy_meV_per_magnetic_atom": 0}, {"order": "spins opposed in none of the U–U pairs at 5.29 Å and all at 6.90 Å", "energy_meV_per_magnetic_atom": 0.0}, {"order": "spins opposed in half of the U–U pairs at 5.29 Å and half at 6.90 Å", "energy_meV_per_magnetic_atom": 0.1}, {"order": "spins opposed in all of the U–U pairs at 5.29 Å and half at 6.90 Å", "energy_meV_per_magnetic_atom": 0.2}]}, "ground_state": {"method": "r²SCAN+U", "program": "dft", "energy_above_hull_meV_per_atom": 33}, "notes_on_the_results": {"notes": ["By their coarse meshes of k-points, the list's energies can be several meV off.", "The lowest orders that were compared lie within 1 meV per magnetic atom of each other, so in this method the crystal would order only below about 10 K, if at all, unless other pairs of spins couple more strongly.", "The magnetic order is undecided, since the lowest states are too close to rank with confidence. One of them has opposed spins and no net moment, and the values are for another.", "This is the lowest state found from five collinear starts. The list's distances and energies, per U, are from rougher runs with fewer k-points, on the structure relaxed from parallel spins. With the full k-points, and relaxed only where that promised a gain, the best other state lies within 0.1 meV per U of it. In the rougher runs, an opposed order at +0.1 meV per U has a gap in r²SCAN+U that is 0.06 eV wider than parallel spins'. The list leaves out the state without moments, which lies at +1479.", "An order of the f orbitals shifts atoms by up to 0.01 Å, which is averaged out in the structure that is given.", "The electrons with a U may settle in several states, and this is the lowest that a search found in this cell. The orbitals with a U have less symmetry than the starting structure, and the atoms were free to follow."]}}